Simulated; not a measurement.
{"material": "amorphous Sn₇₁Ge₁₅Ga₁₄ oxide", "family": "amorphous oxide semiconductors", "design": {"base": "Sn", "second": "Ge", "second_percent": 15, "third": "Ga", "third_percent": 14, "fourth": null, "fourth_percent": 0}, "nominal_atomic_percent": {"Ga": 4.78, "Ge": 5.12, "O": 65.87, "Sn": 24.23}, "method": "One cell of this glass, which learned potentials quenched from the melt and DFT then relaxed. One cell's values scatter about the glass's. Springs kept the hot anions from pairing. So fast a quench leaves more disorder than a real glass has, and the composition may really crystallise or unmix. VASP then calculated the cells in r²SCAN+rVV10 at one k-point, without spin. A cell counts as relaxed if no force is over 0.15 eV/Å. A learned potential proposes how the ions follow a strain or a field, and directions in which it slides are pinned. That can leave one cell's modulus a fifth too high. The moduli are Voigt's averages, an upper bound. Neighbours are counted within 1.32 times the cation's usual distance to its three nearest anions, and their means are over the cations. The mean bond length averages each kind of bond's median. The formation energy is from the elements' crystals and molecules, whose runs had their own cutoff and k-meshes, with no correction. The electrons' responses are plain r²SCAN's. ε∞ is from our DFT code, by perturbation theory on a 3×3×3 mesh, with the cells as VASP had relaxed them. The ions' part of κ is VASP's, with Born charges from a finite field at one k-point. The spectrum is VASP's, of independent electrons on a 3×3×3 mesh, with the empty bands raised by HSE06's shift. Tauc's line is fitted where α is 30,000 to 200,000 per cm, and no gap is given where it ends well below the cells' lowest transitions. The index is at 633 nm, from our DFT code's ε∞, with that spectrum's dispersion.", "check_against_measurements": {"summary": "Against measurements on dense films and bulk glasses of oxides and oxynitrides, this method's mean error, and its root-mean-square error in a change, were: density 1% low and 5% (45 cases); Young's modulus 18% low and 21% (29 cases); index 1% high and 3% (34 cases); dielectric constant κ 3% low and 37% (76 cases); Tauc gap 13% low and 23% (31 cases, and 1 with no value). Over amorphous materials of all sorts, they were 1% high and 2% for 50 bond lengths, and 1% high and 13% for 53 coordination numbers. No formation energy or thermal conductivity was compared. Those cases had ε∞ from VASP's finite field at one k-point, so the index and κ with our DFT code's ε∞ haven't been compared with measurements.", "properties": {"density": {"bar": "met", "least_change_taken_as_resolved": "12%"}, "Young's modulus": {"bar": "missed, with an error in a change of 21% (23% among films), against a bar of 11% and 64% for predicting no change", "least_change_taken_as_resolved": "26%"}, "refractive index": {"bar": "missed, with an error in a change of 4.1% among films, against a bar of 3.5% and 19% for predicting no change", "least_change_taken_as_resolved": "7%"}, "dielectric constant κ": {"bar": "missed, with an error in a change of 37% (45% among films), against a bar of 15% and 90% for predicting no change", "least_change_taken_as_resolved": "57%"}, "mean bond length": {"bar": "missed, with an error in a change of 2.7% among films, against a bar of 2% and 22% for predicting no change", "least_change_taken_as_resolved": "4%"}, "mean coordination number": {"bar": "missed, with an error in a change of 13% (15% among films), against a bar of 10% and 69% for predicting no change", "least_change_taken_as_resolved": "17%"}}}, "atoms_in_the_cell": {"Ga": 4, "Ge": 5, "O": 64, "Sn": 24}, "density_g_per_cm3": 6.165, "youngs_modulus_gpa": 121.502, "mean_coordination": 5.606, "mean_bond_length_angstrom": 2.018, "formation_energy_ev_per_atom": -1.745, "static_dielectric_constant": 13.358, "refractive_index": 2.078, "bulk_modulus_gpa": 105.632, "shear_modulus_gpa": 46.435, "electronic_dielectric_constant": 4.119, "hse06_gap_between_levels_at_gamma_ev": 2.523, "failures": [], "structure_from_the_learned_potential": {"cubic_cell_side_angstrom": 10.697, "positions_angstrom": {"Ga": [[7.458, 7.002, 8.999], [4.009, 1.148, 4.247], [9.922, 4.03, 2.902], [6.744, 9.612, 0.366]], "Ge": [[2.119, 2.811, 10.61], [0.539, 9.707, 9.249], [6.824, 4.762, 2.839], [10.092, 7.009, 8.232], [7.471, 3.192, 6.399]], "O": [[0.84, 2.387, 1.054], [7.159, 8.164, 5.008], [4.838, 1.129, 7.886], [5.66, 10.655, 4.913], [0.361, 10.677, 4.454], [4.73, 5.819, 10.314], [5.946, 3.512, 7.228], [3.168, 1.53, 10.09], [10.277, 0.382, 6.927], [3.6, 8.904, 10.325], [1.475, 8.456, 5.864], [7.691, 2.096, 5.034], [10.626, 8.675, 8.021], [1.282, 8.685, 3.029], [4.618, 2.569, 5.163], [1.161, 3.091, 8.879], [6.337, 8.167, 9.966], [2.472, 0.079, 1.629], [8.066, 10.657, 10.053], [8.838, 2.921, 1.698], [4.542, 9.122, 7.843], [10.597, 0.585, 9.677], [4.683, 8.007, 5.2], [0.304, 5.92, 7.029], [4.908, 0.82, 2.628], [3.677, 3.277, 1.177], [1.983, 10.228, 8.305], [10.168, 5.086, 1.24], [3.058, 10.39, 5.004], [7.661, 5.083, 9.322], [3.812, 3.911, 8.575], [4.885, 5.906, 2.416], [0.801, 8.805, 0.022], [2.378, 2.124, 3.76], [6.423, 5.874, 4.231], [9.817, 7.376, 4.67], [9.467, 7.883, 1.866], [7.17, 10.148, 7.481], [8.462, 4.808, 3.692], [2.814, 6.766, 8.254], [6.263, 2.77, 10.077], [8.552, 10.346, 4.102], [8.132, 2.095, 7.699], [8.219, 4.73, 6.418], [8.509, 7.119, 7.353], [3.969, 8.561, 2.69], [7.251, 0.819, 1.521], [2.403, 4.268, 6.446], [0.517, 4.722, 4.174], [5.87, 6.417, 8.038], [6.114, 3.207, 2.644], [10.172, 0.05, 1.907], [9.245, 2.708, 9.894], [0.349, 6.014, 9.425], [10.472, 2.34, 3.725], [10.281, 2.84, 6.289], [7.243, 5.399, 1.263], [2.06, 6.832, 1.149], [9.116, 7.368, 9.828], [6.626, 8.996, 2.225], [5.492, 0.224, 10.359], [2.135, 4.596, 10.52], [2.549, 6.504, 4.302], [2.116, 1.68, 6.526]], "Sn": [[9.177, 1.199, 0.606], [1.106, 1.092, 2.595], [3.499, 5.349, 1.139], [1.307, 3.143, 5.189], [6.739, 0.085, 3.295], [6.763, 0.952, 8.745], [0.855, 6.472, 5.214], [1.928, 5.025, 8.401], [5.362, 2.095, 1.13], [5.613, 7.552, 3.401], [3.92, 2.752, 6.946], [10.017, 9.075, 3.308], [4.456, 7.472, 9.071], [10.644, 6.929, 0.572], [5.914, 9.231, 6.292], [10.245, 2.067, 8.205], [2.881, 8.461, 4.408], [2.475, 8.844, 1.326], [5.707, 4.539, 9.004], [1.451, 10.435, 6.284], [9.467, 1.172, 5.167], [8.124, 6.388, 5.347], [8.561, 4.32, 0.241], [3.809, 10.6, 9.166]]}}, "structure_relaxed_by_dft": {"cubic_cell_side_angstrom": 10.674, "positions_angstrom": {"Ga": [[7.444, 7.026, 8.975], [4.014, 1.153, 4.221], [9.87, 4.014, 2.897], [6.788, 9.614, 0.393]], "Ge": [[2.108, 2.826, 10.612], [0.536, 9.682, 9.23], [6.719, 4.731, 2.832], [10.06, 6.997, 8.196], [7.455, 3.195, 6.369]], "O": [[0.815, 2.356, 1.049], [7.147, 8.121, 4.971], [4.838, 1.157, 7.871], [5.652, 10.635, 4.902], [0.371, 10.651, 4.464], [4.707, 5.822, 10.309], [5.937, 3.547, 7.199], [3.3, 1.581, 10.185], [10.271, 0.382, 6.931], [3.585, 8.914, 10.312], [1.502, 8.423, 5.862], [7.68, 2.098, 5.0], [10.641, 8.654, 7.974], [1.272, 8.664, 3.027], [4.631, 2.589, 5.129], [1.203, 3.044, 8.872], [6.326, 8.177, 9.961], [2.456, 0.079, 1.626], [8.092, 10.642, 9.976], [8.801, 2.883, 1.693], [4.525, 9.124, 7.825], [10.604, 0.593, 9.677], [4.667, 7.971, 5.196], [0.317, 5.915, 7.002], [4.896, 0.794, 2.584], [3.589, 3.311, 1.26], [1.989, 10.257, 8.31], [10.121, 5.065, 1.235], [3.059, 10.369, 4.974], [7.644, 5.105, 9.304], [3.805, 3.922, 8.557], [4.888, 5.865, 2.426], [0.798, 8.775, 0.023], [2.375, 2.138, 3.743], [6.349, 5.804, 4.286], [9.802, 7.356, 4.654], [9.431, 7.856, 1.863], [7.168, 10.095, 7.447], [8.402, 4.812, 3.67], [2.782, 6.776, 8.304], [6.245, 2.808, 10.076], [8.533, 10.315, 4.125], [8.116, 2.074, 7.655], [8.262, 4.706, 6.405], [8.481, 7.106, 7.315], [3.97, 8.512, 2.666], [7.308, 0.698, 1.494], [2.398, 4.283, 6.43], [0.505, 4.71, 4.156], [5.84, 6.434, 8.011], [6.084, 3.139, 2.575], [10.155, 0.031, 1.914], [9.227, 2.714, 9.853], [0.299, 5.959, 9.393], [10.427, 2.327, 3.725], [10.278, 2.838, 6.294], [7.196, 5.381, 1.264], [2.029, 6.817, 1.159], [9.106, 7.419, 9.797], [6.621, 8.947, 2.253], [5.506, 0.23, 10.336], [2.118, 4.612, 10.494], [2.557, 6.47, 4.257], [2.136, 1.678, 6.502]], "Sn": [[9.186, 1.186, 0.594], [1.097, 1.079, 2.609], [3.469, 5.361, 1.155], [1.305, 3.141, 5.176], [6.735, 0.09, 3.281], [6.771, 0.929, 8.703], [0.868, 6.452, 5.186], [1.917, 5.022, 8.395], [5.211, 2.076, 1.052], [5.617, 7.517, 3.41], [3.928, 2.78, 6.912], [9.978, 9.049, 3.308], [4.444, 7.488, 9.071], [10.598, 6.905, 0.558], [5.902, 9.19, 6.27], [10.239, 2.061, 8.198], [2.883, 8.437, 4.385], [2.463, 8.823, 1.327], [5.697, 4.558, 8.986], [1.467, 10.404, 6.273], [9.449, 1.163, 5.173], [8.107, 6.342, 5.309], [8.502, 4.291, 0.246], [3.817, 10.605, 9.156]]}}, "run_times": ["melt and quench on the learned potential PET-MAD-S 1.6, 6 runs (97 to 102 atoms): 2,132 to 3,638 s each on 16 vCPUs (AMD EPYC, Intel Xeon).", "r²SCAN response to a field in our DFT code, 4 runs (97 to 102 atoms): 27 to 30 s each on one H100."]}